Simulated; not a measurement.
{"material": "amorphous SiO₂/largely crystalline HfO₂ with an oxide layer of 75% Lu and 25% Gd", "family": "dipole layers between amorphous silica and largely crystalline hafnia", "design": {"dopant": "Lu", "codopant": "Gd", "share": 25}, "added_cations_1e14_per_cm2": {"Gd": 1.81, "Lu": 5.44}, "method": "Learned potentials made this structure. NEP89 quenched the two films, and PET-MAD relaxed them, and then, with every mass set to 25 u, melted the middle of the stack at 5000 K, held it at 3200 K for 4.5 ps, cooled it to 1400 K in 9 ps and then to 100 K, and relaxed it. r²SCAN in VASP at 420 eV (PAW, Γ point, dipole correction) then relaxed it for up to 12 steps, towards 0.12 eV/Å. Atoms tagged 0 stayed where the potentials put them, and those tagged 2 moved as one body. A threshold shift is the vacuum step of a blank, which is the same stack with a layer of HfO₂, less this stack's. The learned potential is poor for open 4f shells, so it melted Y in place of Gd, and only the DFT relaxation tells the two apart. There Gd is trivalent, with its 4f electrons held in the core, so their levels are left out of the gap. Our DFT code has no PAW file of Eu, Gd or Yb with 4f in the core, so VASP calculated these cells. The undoped ones are our DFT code's.", "check_against_measurements": "This method missed its check: for six elements, differences between mean shifts were 0.32 V off, where 0.25 was allowed and predicting no change gives 0.44. That supports a large change's direction, and not its size. The other quantities are unchecked. Measured with Gd alone, in other stacks: about −0.35 V from a cap of unknown dose, though +0.11 V without the gate's silicon overlayer (Caraveo-Frescas et al., Applied Physics Letters, 2012). No measured shift was compared for Lu.", "limits": "There is no silicon channel, gate metal or fixed charge, and the layer was put at the interface by hand. The potentials have no explicit long-range electrostatics. PET-MAD's energies favour large dipoles more than r²SCAN's do, so it probably exaggerates differences between layers. The slab's free faces can set its gap. The melt's height is fixed by an assumed volume for each oxide, which the added thickness mostly repeats.", "note": "This is one small glass. Its step scatters from glass to glass by 0.6 to 1.2 V, depending on the layer, so only the mean of many is a prediction. A state's shares are of its weight inside VASP's PAW spheres, and another division would give other shares.", "zero_of_the_shifts": "The blank only adds HfO₂ to HfO₂, which should shift nothing, yet its vacuum step lies 0.26 ± 0.05 V from that of the stack with no layer, for an unknown cause. So the zero of these shifts is unsure by about that much, and those from the blank were mostly more negative than the measured ones.", "threshold_shift_of_all_cells_V": {"mean": -0.373, "standard_error": 0.072, "cells": 128, "mean_from_the_stack_with_no_layer": -0.108}, "r2SCAN": {"vacuum_step_hafnia_less_silica_eV": -1.478, "slab_gap_eV": 4.073, "highest_filled_state_shares": {"O": 0.93, "Si": 0.0, "Hf": 0.03, "Gd": 0.0, "Lu": 0.03}, "lowest_empty_state_shares": {"O": 0.13, "Si": 0.0, "Hf": 0.87, "Gd": 0.0, "Lu": 0.0}, "threshold_shift_V": 0.188, "largest_force_left_eV_per_angstrom": 0.145, "dopants": {"Gd": {"effective_coordination_number": 5.73, "oxygen_bond_angstrom": 2.326, "share_of_its_oxygens_on_Si": 0.31, "share_of_its_oxygens_on_Hf": 0.54}, "Lu": {"effective_coordination_number": 4.65, "oxygen_bond_angstrom": 2.16, "share_of_its_oxygens_on_Si": 0.41, "share_of_its_oxygens_on_Hf": 0.45}}, "Si_O_Si_bridges": 43, "oxygens_on_one_Si": 10, "O_O_bonds": 0}, "structure_from_the_learned_potentials": {"cell_angstrom": [10.5, 10.5, 29.0], "elements": "O O O Si O Si Si Si Si O O O Si O O Si O O Si O Si O O Si O Si O Si O Si O O O O O Si O O Si O Si O O O O O O Si O O O O O O O Si O Si Si Si Si O Si O O O O O Si O O O O Hf O Hf Hf O O O O O O O O O Hf Hf O O O Hf O Hf O O O O Hf O Hf O O O Hf O Hf Hf O O O O Hf Hf Hf O Hf Hf O Hf O O O Hf Hf Hf O O O Hf O Hf O O O O O O O O Hf O O O O Gd Lu Lu O Gd O O O O Lu Lu O O O Lu O O O Lu", "tags": "10100111100101111100001100001000111111010101001000010001111010110101010022122122122221112121112222212211211121221221111211112212122111212111122211111111111111111111", "positions_angstrom": [[3.34, 5.573, 9.978], [8.64, 5.703, 7.572], [2.346, 9.851, 9.161], [5.654, 4.928, 6.762], [6.681, 10.021, 8.871], [6.074, 0.991, 9.153], [1.149, 4.051, 12.124], [4.471, 6.6, 10.615], [1.903, 4.995, 9.31], [6.353, 4.644, 8.208], [8.553, 8.902, 7.453], [10.275, 4.608, 12.79], [1.719, 0.686, 8.553], [8.362, 1.634, 12.498], [8.399, 7.057, 11.574], [8.244, 8.695, 11.774], [4.702, 0.702, 9.97], [1.03, 10.416, 12.096], [2.967, 1.622, 5.983], [2.766, 3.223, 5.672], [8.082, 9.222, 8.951], [2.188, 3.916, 8.041], [7.573, 7.647, 9.264], [1.605, 1.271, 11.452], [8.873, 7.211, 5.424], [7.969, 4.474, 8.418], [9.904, 9.843, 5.412], [2.728, 4.519, 6.626], [6.584, 3.643, 12.141], [0.227, 0.651, 5.953], [0.451, 7.987, 6.794], [4.494, 1.259, 5.49], [5.777, 1.205, 12.335], [8.786, 9.525, 10.4], [8.254, 4.976, 9.927], [2.727, 8.322, 9.425], [1.331, 1.526, 9.875], [5.984, 6.064, 10.545], [8.563, 2.838, 6.03], [3.154, 1.51, 11.859], [8.208, 5.837, 6.001], [7.025, 1.898, 10.114], [2.876, 1.287, 7.578], [4.124, 9.709, 12.228], [8.455, 3.114, 7.644], [5.592, 3.574, 5.896], [2.414, 4.637, 12.885], [9.53, 8.482, 6.24], [0.432, 0.506, 7.569], [6.58, 5.996, 5.953], [1.726, 0.815, 5.291], [1.736, 7.81, 10.588], [4.114, 5.325, 6.887], [0.811, 6.047, 8.58], [7.326, 1.817, 5.615], [7.552, 6.42, 10.304], [5.166, 8.702, 14.28], [4.49, 0.667, 11.564], [5.172, 8.509, 12.693], [1.43, 6.865, 7.328], [7.034, 2.153, 11.774], [1.761, 5.754, 6.177], [10.011, 4.309, 14.357], [1.131, 4.304, 10.527], [8.563, 4.352, 5.345], [4.444, 7.086, 12.224], [5.712, 1.647, 7.729], [4.276, 8.037, 9.872], [5.797, 2.002, 6.158], [6.636, 8.85, 12.042], [2.737, 7.598, 7.958], [9.898, 2.016, 5.649], [8.12, 3.17, 21.895], [9.594, 10.169, 23.28], [3.23, 1.359, 15.888], [9.596, 3.169, 23.28], [1.757, 8.419, 22.177], [6.758, 8.436, 20.077], [0.39, 4.917, 23.648], [2.87, 6.669, 21.892], [2.138, 7.902, 13.944], [5.591, 6.671, 21.698], [8.449, 1.42, 23.708], [3.198, 4.919, 23.706], [8.118, 6.672, 21.896], [9.226, 9.763, 18.704], [5.844, 2.98, 19.516], [2.79, 8.299, 18.005], [0.389, 8.42, 23.651], [1.187, 6.658, 17.772], [5.59, 10.169, 21.699], [5.912, 10.162, 19.245], [4.355, 3.845, 18.417], [7.93, 5.315, 18.576], [0.343, 3.168, 21.692], [5.638, 1.418, 23.655], [2.872, 3.169, 21.892], [8.449, 8.421, 23.709], [4.344, 3.168, 23.282], [9.024, 4.861, 16.952], [7.007, 1.42, 22.184], [3.196, 1.42, 23.705], [3.363, 6.716, 16.562], [7.256, 3.392, 18.184], [7.009, 4.92, 22.182], [10.344, 2.821, 15.016], [0.287, 6.492, 19.659], [0.448, 10.302, 19.428], [0.341, 10.168, 21.693], [1.601, 4.94, 19.966], [0.341, 6.67, 21.693], [8.45, 4.922, 23.708], [10.04, 6.502, 16.548], [7.005, 8.42, 22.185], [1.759, 4.917, 22.177], [9.541, 4.716, 19.715], [2.861, 5.055, 17.757], [4.518, 2.597, 16.63], [6.512, 5.024, 20.075], [4.341, 10.168, 23.283], [6.851, 1.311, 20.108], [1.502, 3.52, 17.751], [8.962, 7.992, 15.898], [5.4, 6.96, 19.637], [1.758, 1.419, 22.176], [9.594, 6.67, 23.28], [6.354, 6.544, 17.901], [5.638, 4.918, 23.652], [1.446, 1.481, 20.08], [4.342, 6.668, 23.282], [5.593, 3.168, 21.698], [8.479, 9.607, 16.917], [6.171, 2.844, 15.544], [1.551, 9.999, 17.815], [3.196, 8.419, 23.704], [3.566, 6.523, 19.062], [0.389, 1.42, 23.648], [1.299, 8.38, 19.92], [9.21, 6.954, 18.489], [10.125, 1.778, 18.186], [0.444, 3.162, 19.428], [2.869, 10.169, 21.893], [8.118, 10.17, 21.896], [5.637, 8.419, 23.657], [8.751, 0.65, 15.725], [8.323, 2.746, 16.328], [0.86, 8.334, 12.373], [3.091, 5.935, 14.413], [8.405, 4.398, 14.586], [3.045, 9.869, 14.702], [5.265, 5.985, 14.673], [0.852, 2.424, 12.305], [3.442, 4.188, 15.989], [3.835, 9.12, 16.563], [6.405, 4.367, 14.029], [5.364, 7.587, 16.116], [9.296, 9.123, 12.915], [4.347, 8.87, 19.23], [0.442, 5.463, 15.092], [9.878, 0.736, 13.636], [5.086, 1.408, 18.319], [1.001, 0.131, 14.922], [6.593, 9.538, 17.427], [1.145, 1.557, 16.476]]}, "structure_after_r2SCAN": {"cell_angstrom": [10.5, 10.5, 29.0], "elements": "O O O Si O Si Si Si Si O O O Si O O Si O O Si O Si O O Si O Si O Si O Si O O O O O Si O O Si O Si O O O O O O Si O O O O O O O Si O Si Si Si Si O Si O O O O O Si O O O O Hf O Hf Hf O O O O O O O O O Hf Hf O O O Hf O Hf O O O O Hf O Hf O O O Hf O Hf Hf O O O O Hf Hf Hf O Hf Hf O Hf O O O Hf Hf Hf O O O Hf O Hf O O O O O O O O Hf O O O O Gd Lu Lu O Gd O O O O Lu Lu O O O Lu O O O Lu", "tags": "10100111100101111100001100001000111111010101001000010001111010110101010022122122122221112121112222212211211121221221111211112212122111212111122211111111111111111111", "positions_angstrom": [[3.315, 5.556, 9.992], [8.64, 5.703, 7.572], [2.334, 9.851, 9.155], [5.654, 4.928, 6.762], [6.681, 10.021, 8.871], [6.032, 0.984, 9.148], [0.95, 4.092, 12.096], [4.441, 6.598, 10.607], [1.884, 4.983, 9.309], [6.353, 4.644, 8.208], [8.553, 8.902, 7.453], [10.024, 4.63, 12.659], [1.719, 0.686, 8.553], [8.213, 1.82, 12.47], [8.352, 7.1, 11.598], [8.117, 8.736, 11.768], [4.625, 0.715, 9.918], [0.967, 10.446, 12.14], [2.967, 1.622, 5.983], [2.766, 3.223, 5.672], [8.082, 9.222, 8.951], [2.188, 3.916, 8.041], [7.577, 7.644, 9.267], [1.505, 1.307, 11.466], [8.873, 7.211, 5.424], [7.969, 4.474, 8.418], [9.904, 9.843, 5.412], [2.728, 4.519, 6.626], [6.251, 3.679, 12.102], [0.227, 0.651, 5.953], [0.451, 7.987, 6.794], [4.494, 1.259, 5.49], [5.681, 1.171, 12.29], [8.766, 9.527, 10.409], [8.242, 4.984, 9.934], [2.708, 8.324, 9.419], [1.282, 1.51, 9.875], [5.966, 6.082, 10.558], [8.563, 2.838, 6.03], [3.064, 1.543, 11.88], [8.208, 5.837, 6.001], [6.929, 1.94, 10.109], [2.876, 1.287, 7.578], [3.977, 9.715, 12.091], [8.455, 3.114, 7.644], [5.592, 3.574, 5.896], [2.15, 4.755, 12.902], [9.53, 8.482, 6.24], [0.432, 0.506, 7.569], [6.58, 5.996, 5.953], [1.726, 0.815, 5.291], [1.681, 7.817, 10.551], [4.114, 5.325, 6.887], [0.811, 6.047, 8.58], [7.326, 1.817, 5.615], [7.535, 6.424, 10.314], [5.005, 8.865, 14.215], [4.382, 0.686, 11.505], [5.029, 8.568, 12.648], [1.43, 6.865, 7.328], [6.853, 2.237, 11.753], [1.761, 5.754, 6.177], [9.655, 4.451, 14.226], [1.063, 4.298, 10.496], [8.563, 4.352, 5.345], [4.376, 7.102, 12.207], [5.712, 1.647, 7.729], [4.254, 8.03, 9.858], [5.797, 2.002, 6.158], [6.51, 8.867, 11.993], [2.737, 7.598, 7.958], [9.898, 2.016, 5.649], [7.514, 3.463, 21.757], [8.988, 10.462, 23.142], [2.837, 1.642, 15.749], [8.99, 3.462, 23.142], [1.151, 8.712, 22.039], [6.206, 8.746, 19.956], [-0.216, 5.21, 23.509], [2.264, 6.962, 21.754], [1.893, 8.049, 13.811], [4.985, 6.964, 21.56], [7.843, 1.713, 23.57], [2.592, 5.212, 23.568], [7.512, 6.965, 21.758], [8.766, 10.096, 18.519], [5.347, 3.281, 19.389], [2.313, 8.573, 17.824], [-0.217, 8.712, 23.512], [0.689, 6.917, 17.648], [4.984, 10.462, 21.561], [5.392, 10.461, 19.067], [3.897, 4.155, 18.299], [7.417, 5.607, 18.428], [-0.263, 3.461, 21.554], [5.032, 1.711, 23.517], [2.266, 3.462, 21.754], [7.843, 8.714, 23.571], [3.738, 3.461, 23.144], [8.469, 5.163, 16.79], [6.401, 1.713, 22.046], [2.59, 1.713, 23.567], [2.903, 6.957, 16.47], [6.76, 3.687, 18.077], [6.402, 5.213, 22.044], [10.014, 3.007, 14.953], [-0.24, 6.774, 19.516], [-0.04, 10.52, 19.335], [-0.265, 10.461, 21.555], [1.053, 5.23, 19.848], [-0.265, 6.962, 21.555], [7.844, 5.214, 23.569], [9.567, 6.732, 16.399], [6.399, 8.713, 22.047], [1.153, 5.21, 22.039], [9.024, 5.021, 19.553], [2.381, 5.323, 17.688], [4.077, 2.909, 16.5], [6.0, 5.33, 19.948], [3.735, 10.461, 23.145], [6.297, 1.591, 19.986], [1.092, 3.739, 17.699], [8.5, 8.208, 15.743], [4.882, 7.26, 19.512], [1.152, 1.712, 22.038], [8.988, 6.962, 23.142], [5.862, 6.852, 17.796], [5.032, 5.211, 23.514], [0.834, 1.755, 19.95], [3.735, 6.96, 23.144], [4.987, 3.461, 21.56], [7.995, 9.803, 16.764], [5.733, 3.119, 15.428], [1.109, 10.3, 17.752], [2.59, 8.712, 23.566], [3.048, 6.828, 18.96], [-0.217, 1.713, 23.51], [0.751, 8.651, 19.82], [8.709, 7.244, 18.332], [9.545, 2.216, 17.951], [-0.102, 3.449, 19.275], [2.263, 10.462, 21.754], [7.512, 10.463, 21.758], [5.031, 8.712, 23.519], [8.362, 0.797, 15.566], [7.931, 2.936, 16.253], [0.656, 8.38, 12.227], [2.735, 6.09, 14.4], [8.041, 4.527, 14.402], [2.688, 10.148, 14.466], [4.87, 6.146, 14.696], [0.73, 2.459, 12.297], [2.932, 4.45, 15.915], [3.358, 9.348, 16.367], [6.035, 4.576, 13.916], [4.908, 7.806, 16.028], [9.128, 9.239, 12.91], [3.854, 9.154, 19.028], [-0.023, 5.69, 14.957], [9.58, 0.807, 13.628], [4.589, 1.717, 18.179], [0.665, 0.324, 14.926], [6.114, 9.837, 17.294], [0.782, 1.791, 16.407]]}, "run_times": ["melt and quench of 2 cells with the learned potential PET-MAD, 64 runs (164 atoms): 4,223 to 5,994 s each on 4 vCPUs (AMD EPYC).", "r²SCAN relaxation in VASP, 128 runs (164 atoms): 2,207 to 19,687 s each on 16 vCPUs (AMD EPYC, Intel Xeon).", "HSE06 single point in VASP, 4 runs (164 atoms): 1,446 to 2,193 s each on 16 vCPUs (AMD EPYC)."]}